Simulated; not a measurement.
{"property": "how strain changes a hop's barrier", "host": "zinc-blende InP", "formula": "InP", "defect": "Ge on a site of In paired with a vacancy of In", "symbol": "Ge_In–v_In", "method": "Plane-wave PAW DFT, in a supercell of 256 sites with one k-point away from Γ, Gaussian smearing of 0.01 eV and no symmetry, at 0 K and without vibrations, dispersion or spin–orbit coupling. The starts are the lowest form and the highest saddle of the lowest path for long-range travel that a search with elastic bands had found in r²SCAN, without strain and with an older build. That path keeps the vacancy within 5.8 Å of the guest. r²SCAN relaxed the atoms to 0.005 eV/Å without strain, and to 0.01 at each strain of the series. The saddle, to twice those forces, came from a minimum-mode search that tested its curvature and order once but not its ends, and was mostly followed by relaxations across that mode and our own Newton steps along it. HSE06, PBEsol and DD-r²SCAN each moved the atoms again, without strain. Each method has its own lattice and elastic constants, and its cutoff's middle is 450 eV in r²SCAN, 390 eV in HSE06, 390 eV in PBEsol and 450 eV in DD-r²SCAN. DD-r²SCAN is a dielectric-dependent global hybrid on r²SCAN, whose 10.3% of exact exchange is the inverse of r²SCAN's optical permittivity. Each relaxed cell was searched for lower electronic states. A strained one starts from the unstrained structure and magnetic order, so another form may come lower under strain. Dipoles come from the stress less the perfect supercell's, averaged over the defect's own symmetry. Charged formation energies have Kumagai and Oba's correction, with r²SCAN's static permittivity and its slope in the strain. Their dipoles take the band edge's own slope, in place of the program's estimated offset. A barrier is a plain difference of energies.", "known_error": "This kind missed its check against measurements. The main methods missed five measured migration volumes, all small, by 93% of their mean size on average. Only one was in a host with a gap, germanium, where r²SCAN has the right sign but over twice the size. No saddle's anisotropy was checked. A migration volume can depend on the supercell's size, mostly in oxides and Ge. In r²SCAN a larger supercell changed 13 of 77 migration volumes by over 10% and 0.5 Å³, with a median of 19% among those. Ten of them were among the 32 in oxides, and two among the five in Ge.", "definitions": "Strain and stress are positive in tension. The conventional cell's a lies along x and its b in the plane of x and y, and tensors are listed as xx, yy, zz, yz, xz and xy. The elastic dipole is minus the formation energy's slope in the strain, with the atoms' chemical potentials fixed. The relaxation volume is that energy's slope in the pressure, where 1 Å³ is 6.24 meV/GPa. It's the crystal's change of volume at a fixed number of sites. An atom's listed neighbours are only its nearest, and may leave out bonds that are over about a tenth longer. So these volumes and the series leave out the new site that a vacancy's atom may take elsewhere, which its formation volume and enthalpy would include. A charged defect's values depend on where its electrons go, and have the Fermi level tied to the valence band's top unless they name the conduction band. Where a strain splits either edge, dipoles and slopes take its mean. The barrier is the saddle's energy over the lowest form's, which needn't lie beside it, and leaves out the defect's formation. The migration dipole is the saddle's less the mean over the lowest form's orientations, and a positive migration volume means that pressure raises the barrier. Under biaxial strain the crystal is a film on the named plane with a free face, and under uniaxial stress a bar along the named direction with free sides, both by linear elasticity. Slopes are for the printed orientation under each equivalent plane or direction. The series takes at each sign the one that lowers the energy most, as if the defect could turn, and does so for the form and the saddle separately, so it gives the easiest copy of this hop, which needn't be enough for long-range travel. The barrier's slopes hold only while a strain splits the lowest form's orientations by less than kT.", "notes": ["This charge needn't be the stable one at a given Fermi level.", "PBEsol has no value for the saddle, since an atom moved 0.66 Å from r²SCAN's structure."], "host_crystal": {"space_group": "F-43m", "a_b_c_Å": {"r²SCAN": [5.907, 5.907, 5.907], "HSE06": [5.902, 5.902, 5.902], "PBEsol": [5.878, 5.878, 5.878], "DD-r²SCAN": [5.892, 5.892, 5.892]}, "volume_per_atom_Å3": {"r²SCAN": 25.76, "HSE06": 25.7, "PBEsol": 25.39, "DD-r²SCAN": 25.57}, "bulk_modulus_GPa": {"r²SCAN": 68, "HSE06": 69, "PBEsol": 67, "DD-r²SCAN": 71}, "elastic_constants_in_r²SCAN_GPa": {"C11": 98, "C12": 53, "C44": 46}, "band_gap_eV": {"r²SCAN": 1.03, "HSE06": 1.36, "PBEsol": 0.57, "DD-r²SCAN": 1.53}, "gap_under_pressure_meV_per_GPa": {"r²SCAN": 85.5, "HSE06": 88.5, "PBEsol": 80.2, "DD-r²SCAN": 87.7}}, "lowest_form": {"charge": -2, "net_spin_μB": 0, "structure_in_r²SCAN": {"point_group_within_0.04_Å": "m", "in_words": "One Ge has 4 P at 2.33 to 2.40 Å, and lies on a site of In, which in the perfect crystal has 4 neighbours at a mean 2.56 Å. A site of In, which in the perfect crystal has 4 neighbours at a mean 2.56 Å, is empty, with 3 P at 2.23 to 2.25 Å and 1 P at 2.41 Å from its middle. The host's other largest moves are P by 0.33 Å, P by 0.33 Å and P by 0.31 Å.", "nearest_atoms_Å": ["Ge -1.46 -1.46 -0.04", "P 0.19 2.78 1.31", "P 2.77 0.19 1.31", "P 2.76 2.76 -1.26", "P -0.02 -0.02 -1.15", "P -2.83 -0.12 1.40", "P -0.12 -2.83 1.40", "P -2.89 -2.89 -1.34"]}, "Bader_charges_and_volumes_in_r²SCAN": "Ge +0.75 e and 18.0 Å³; the perfect host's In +0.98 e and 21.6 Å³; the perfect host's P -0.98 e and 30.0 Å³", "elastic_dipole_eV": {"r²SCAN": [-13.4, -13.4, -14.9, 0.0, 0.0, 1.0], "HSE06": [-13.2, -13.2, -14.8, 0.0, 0.0, 1.1], "PBEsol": [-15.5, -15.5, -16.8, 0.1, 0.1, 1.0], "DD-r²SCAN": [-13.5, -13.5, -15.1, 0.0, 0.0, 1.0]}, "relaxation_volume_Å3": {"r²SCAN": -32.7, "HSE06": -31.7, "PBEsol": -38.2, "DD-r²SCAN": -31.7}, "relaxation_volume_with_the_Fermi_level_at_the_conduction_band_Å3": {"r²SCAN": -60.0, "HSE06": -60.1, "PBEsol": -63.9, "DD-r²SCAN": -59.8}}, "saddle": {"charge": -2, "net_spin_μB": 0, "structure_in_r²SCAN": {"point_group_within_0.04_Å": "m", "in_words": "One Ge lies between the sites, with 1 P at 2.29 Å and 2 P at 2.70 Å. A site of In, which in the perfect crystal has 4 neighbours at a mean 2.56 Å, is empty, with 4 P at 2.19 to 2.36 Å from its middle. A site of In, which in the perfect crystal has 4 neighbours at a mean 2.56 Å, is empty, with 1 P at 2.23 Å, 2 P at 2.40 Å and 1 P at 3.13 Å from its middle. The host's other largest moves are P by 0.61 Å, P by 0.35 Å, P by 0.35 Å and P by 0.33 Å.", "nearest_atoms_Å": ["Ge 0.07 0.07 0.38", "P -0.46 -0.46 -1.79", "P 2.71 2.71 -1.50", "P -2.83 -2.83 -1.50", "P -2.64 -0.01 1.24", "P -0.01 -2.64 1.24", "P 2.62 -0.07 1.25", "P -0.07 2.62 1.25"]}, "Bader_charges_and_volumes_in_r²SCAN": "Ge +0.71 e and 19.3 Å³", "elastic_dipole_eV": {"r²SCAN": [-16.5, -16.5, -8.5, 0.6, 0.6, -0.9], "HSE06": [-17.1, -17.1, -8.5, 0.5, 0.5, -0.6], "DD-r²SCAN": [-17.2, -17.2, -8.8, 0.4, 0.4, -0.7]}, "relaxation_volume_Å3": {"r²SCAN": -32.4, "HSE06": -33.0, "DD-r²SCAN": -32.4}, "relaxation_volume_with_the_Fermi_level_at_the_conduction_band_Å3": {"r²SCAN": -59.8, "HSE06": -61.4, "DD-r²SCAN": -60.5}}, "hop": {"largest_moves_between_its_ends": "Ge by (2.9, 2.9, 0.0) Å", "barrier_eV": {"r²SCAN": 2.58, "HSE06": 2.73, "DD-r²SCAN": 2.72}, "migration_dipole_eV": {"r²SCAN": [-2.6, -2.6, 5.4, 0.6, 0.6, -0.9], "HSE06": [-3.4, -3.4, 5.2, 0.5, 0.5, -0.6], "DD-r²SCAN": [-3.1, -3.1, 5.2, 0.4, 0.4, -0.7]}, "migration_volume_Å3": {"r²SCAN": 0.2, "HSE06": -1.3, "DD-r²SCAN": -0.7}, "slopes_of_the_barrier": {"meV_per_%_of_biaxial_strain": {"(0 0 1)": {"r²SCAN": 110, "HSE06": 124, "DD-r²SCAN": 119}, "(0 1 0), (1 0 0)": {"r²SCAN": -56, "HSE06": -54, "DD-r²SCAN": -55}}, "meV_per_%_of_strain_under_uniaxial_stress": {"[1 1 0]": {"r²SCAN": 64, "HSE06": 67, "DD-r²SCAN": 66}, "[1 -1 0]": {"r²SCAN": 46, "HSE06": 55, "DD-r²SCAN": 52}, "[1 0 -1], [0 1 -1]": {"r²SCAN": -22, "HSE06": -22, "DD-r²SCAN": -24}, "[0 1 1], [1 0 1]": {"r²SCAN": -34, "HSE06": -31, "DD-r²SCAN": -31}}}, "classical_rates_with_an_assumed_prefactor_of_1e13_per_s": {"at_400_°C": {"log10_of_hops_per_s": {"r²SCAN": -6.3, "HSE06": -7.4, "DD-r²SCAN": -7.4}, "factor_at_1_GPa_of_pressure": {"r²SCAN": 0.98, "HSE06": 1.1, "DD-r²SCAN": 1.1}, "range_of_the_methods_in_decades": 1.2}}}, "agreement_of_the_methods": "Each of the defect's volumes and slopes has 3 to 4 methods. Of the 11 that aren't close to zero, they differ on the sign of 1 (the migration volume), and their range is a median 6% of the largest size.", "series_in_r²SCAN": {"hydrostatic_pressure": {"volume_change_%": [-1.5, 0.0, 1.5], "pressure_GPa": [1.06, 0.0, -0.99], "lowest_form": {"mean_distance_from_Ge_to_its_4_nearest_P_Å": [2.374, 2.385, 2.395], "mean_distance_from_an_empty_site_of_In_to_its_neighbours_Å": [2.234, 2.277, 2.321]}, "saddle": {"mean_distance_from_Ge_to_its_1_nearest_P_Å": [2.278, 2.286, 2.295], "mean_distance_from_an_empty_site_of_In_to_its_neighbours_Å": [2.385, 2.417, 2.449]}, "barrier_eV": [2.575, 2.577, 2.573]}, "biaxial_strain_on_(0 0 1)_unless_another_is_named": {"strain_%": [-2.0, -1.0, 0.0, 1.0, 2.0], "stress_GPa": [-1.98, -0.96, 0.0, 0.9, 1.75], "volume_change_per_unit_strain": 0.91, "lowest_form": {"plane": ["(0 1 0)", "(0 1 0)", null, "(0 0 1)", "(0 0 1)"], "mean_distance_from_Ge_to_its_4_nearest_P_Å": [2.37, 2.377, 2.385, 2.389, 2.394], "mean_distance_from_an_empty_site_of_In_to_its_neighbours_Å": [2.232, 2.254, 2.277, 2.308, 2.34]}, "saddle": {"plane": ["(0 0 1)", "(0 0 1)", null, "(0 1 0)", "(0 1 0)"], "mean_distance_from_Ge_to_its_1_nearest_P_Å": [2.303, 2.294, 2.286, 2.296, 2.303], "mean_distance_from_an_empty_site_of_In_to_its_neighbours_Å": [2.377, 2.397, 2.417, 2.438, 2.46]}, "barrier_eV": [2.364, 2.474, 2.577, 2.516, 2.431]}, "uniaxial_stress_along_[1 1 0]_unless_another_is_named": {"strain_%": [-1.0, 0.0, 1.0], "stress_GPa": [-0.94, 0.0, 0.91], "volume_change_per_unit_strain": 0.45, "lowest_form": {"direction": ["[1 0 -1]", null, "[1 1 0]"], "mean_distance_from_Ge_to_its_4_nearest_P_Å": [2.381, 2.385, 2.386], "mean_distance_from_an_empty_site_of_In_to_its_neighbours_Å": [2.266, 2.277, 2.294]}, "saddle": {"direction": ["[1 1 0]", null, "[0 1 1]"], "mean_distance_from_Ge_to_its_1_nearest_P_Å": [2.291, 2.286, 2.297], "mean_distance_from_an_empty_site_of_In_to_its_neighbours_Å": [2.403, 2.417, 2.425]}, "barrier_eV": [2.516, 2.577, 2.556]}}, "run_times": ["r²SCAN relaxation and search for lower states of the perfect supercell, in the DFT code (256 atoms): 167 s on 32 vCPUs (AMD EPYC).", "r²SCAN relaxation and search for lower states, in the DFT code (255 atoms): 391 s on 32 vCPUs (Intel Xeon).", "r²SCAN relaxations and searches for lower states under strain of the perfect supercell, in the DFT code, 6 runs (256 atoms): 262 to 529 s each on 32 vCPUs (AMD EPYC).", "r²SCAN relaxations and searches for lower states under strain, in the DFT code (255 atoms): 1,564 s on 32 vCPUs (Intel Xeon).", "r²SCAN saddle search and search for lower states, in the DFT code (255 atoms): 1,135 s on 32 vCPUs (AMD EPYC).", "r²SCAN saddle searches and searches for lower states under strain, in the DFT code (255 atoms): 4,481 s on 32 vCPUs (AMD EPYC).", "HSE06 relaxation and search for lower states of the perfect supercell, in the DFT code (256 atoms): 72 s on one H200.", "HSE06 relaxation and search for lower states, in the DFT code (255 atoms): 66 s on one H200.", "HSE06 saddle search and search for lower states, in the DFT code (255 atoms): 99 s on one H200.", "PBEsol relaxation and search for lower states of the perfect supercell, in the DFT code (256 atoms): 129 s on 32 vCPUs (AMD EPYC).", "PBEsol relaxation and search for lower states, in the DFT code (255 atoms): 360 s on 32 vCPUs (Intel Xeon).", "PBEsol saddle search and search for lower states, in the DFT code (255 atoms): 726 s on 32 vCPUs (AMD EPYC).", "DD-r²SCAN relaxation and search for lower states of the perfect supercell, in the DFT code (256 atoms): 83 s on one H200.", "DD-r²SCAN relaxation and search for lower states, in the DFT code (255 atoms): 90 s on one H200.", "DD-r²SCAN saddle search and search for lower states, in the DFT code (255 atoms): 138 s on one H200."]}